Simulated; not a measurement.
{"formula": "Rb3La2NdO6", "space_group": "C2/m", "property": "refractive index and optical absorption", "method": {"name": "r²SCAN by independent particles, moved to HSE06's gap, without excitons, local fields, phonons or spin–orbit coupling", "program": "our DFT code", "known_error": "We have no test with 4f electrons held in the core, and in our tests on 54 other crystals with direct gaps over 1.2 eV, it missed the refractive index measured below the gap by 3% on average."}, "notes": ["The 4f electrons of Nd are held in the core, so every transition from or to them is missing, and the real crystal can absorb light below these onsets. r²SCAN misplaces the f levels of La, so the transitions from or to them are unreliable.", "Coordinates of k are in the reciprocal axes of the conventional cell.", "The remaining notes are on the crystal's structure and ground state.", "Nd is calculated as trivalent, with its 4f electrons held in the core, so their moment and levels are left out. Its PAW file is pslibrary's, regenerated with an added f projector that was set by agreement with VASP.", "The gap in r²SCAN is usually too narrow, but the 4f levels that are left out, above all Pr's and Tb's, can really lie inside a wide gap, and make the real one narrower still."], "structure": {"cell": {"a": 6.419, "b": 11.119, "c": 6.886, "beta": 108.1}, "sites": [["Rb", "2a", 0, 0, 0], ["Rb", "4g", 0, 0.3338, 0], ["La", "4h", 0, 0.1667, 0.5], ["Nd", "2d", 0, 0.5, 0.5], ["O", "4i", 0.2319, 0, 0.6826], ["O", "8j", 0.2253, 0.3355, 0.6826]], "relaxed_in": "r²SCAN", "starting_structure": "a calculated one from the Alexandria database"}, "values": {"refractive_index_at_long_wavelengths": 1.85, "electronic_permittivity": 3.43, "refractive_index_at_589_nm": 1.89, "refractive_index_at_589_nm_by_polarisation": {"perpendicular to the ab plane": 1.83, "along b": 1.91, "along a": 1.91}, "birefringence_at_long_wavelengths": 0.082, "birefringence_at_589_nm": 0.089, "abbe_number": 36, "onset_of_direct_absorption_at_1_per_μm_eV": 4.89, "onset_above_band_gap_eV": 0.04, "onset_of_direct_absorption_at_10_per_μm_eV": 5.43, "direct_absorption_at_589_nm_per_μm": 0, "efficiency_of_an_ideal_solar_cell_0.5_μm_thick_by_direct_absorption_percent": 0.0}, "ground_state": {"method": "r²SCAN", "program": "our DFT code", "energy_above_hull_meV_per_atom": 0, "magnetic_order_without_4f_moments": "none"}, "notes_on_the_results": {"notes": ["Every transition is moved up by 0.98 eV, which makes the least direct gap 4.86 eV, as in HSE06. That is also its band gap, to within 0.02 eV.", "The transition across r²SCAN's least direct gap, at the zone-boundary point k = (0.5, 0.5, −0.5), is weak: its Kane energy 2|p|²/m is 0.49 eV, as a mean over polarisations. The first transition at that point whose mean Kane energy is 1 eV or more lies 2.27 eV higher.", "Some polarisation reaches 1 per μm at 4.87 eV, and at 5.02 eV all of them do, a spread of 0.15 eV. The first polarisation lies along b and the last perpendicular to the ab plane, 90° apart.", "Up to 12 eV, the mean ε₂, smoothed by 0.1 eV, has peaks of 4.0 at 7.5 eV and 5.0 at 9.8 eV.", "The onsets share the error of HSE06's gap. In our tests on crystals other than halides to which it gave 4 to 6 eV, HSE06 missed 14 measured band gaps by 0.4 eV on average, nearly always too narrow, and 28 edges of absorption by as much, either way."]}, "run_times": {"this_property": ["Our DFT code, HSE06 single point with band energies (12 atoms, 3×3×3 k-mesh, bands at 6 k-points): 90 s on 16 vCPUs (Intel Xeon).", "Our DFT code, r²SCAN single point with independent-particle optics (12 atoms, 80 k-points, 123 bands, k·p interpolation between the k-points): 1.8 min on 4 vCPUs (Intel Xeon).", "Our DFT code, r²SCAN single point with independent-particle optics (12 atoms, 80 k-points, 1 k-point for the optics, 54 empty bands): 30 s on 4 vCPUs (Intel Xeon).", "Together these used 33 vCPU-minutes."]}}